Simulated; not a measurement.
{"material": "amorphous Zn₇₅Sn₁₆Ge₉ oxide", "family": "amorphous oxide semiconductors", "design": {"base": "Zn", "second": "Ge", "second_percent": 9, "third": "Sn", "third_percent": 16, "fourth": null, "fourth_percent": 0}, "nominal_atomic_percent": {"Ge": 4.0, "O": 55.56, "Sn": 7.11, "Zn": 33.33}, "method": "One cell of this glass, which learned potentials quenched from the melt and DFT then relaxed. One cell's values scatter about the glass's. Springs kept the hot anions from pairing. So fast a quench leaves more disorder than a real glass has, and the composition may really crystallise or unmix. VASP then calculated the cells in r²SCAN+rVV10 at one k-point, without spin. A cell counts as relaxed if no force is over 0.15 eV/Å. A learned potential proposes how the ions follow a strain or a field, and directions in which it slides are pinned. That can leave one cell's modulus a fifth too high. The moduli are Voigt's averages, an upper bound. Neighbours are counted within 1.32 times the cation's usual distance to its three nearest anions, and their means are over the cations. The mean bond length averages each kind of bond's median. The formation energy is from the elements' crystals and molecules, whose runs had their own cutoff and k-meshes, with no correction. The electrons' responses are plain r²SCAN's. The spectrum is of independent electrons on a finer mesh, with the empty bands raised by HSE06's shift. Tauc's line is fitted where α is 30,000 to 200,000 per cm, and no gap is given where it ends well below the cells' lowest transitions. The index is at 633 nm, from ε∞ in a finite field, with that spectrum's dispersion.", "check_against_measurements": {"summary": "Against measurements on dense films and bulk glasses of oxides and oxynitrides, this method's mean error, and its root-mean-square error in a change, were: density 1% low and 5% (45 cases); Young's modulus 18% low and 21% (29 cases); index 1% high and 3% (34 cases); dielectric constant κ 3% low and 37% (76 cases); Tauc gap 13% low and 23% (31 cases, and 1 with no value). Over amorphous materials of all sorts, they were 1% high and 2% for 50 bond lengths, and 1% high and 13% for 53 coordination numbers. No formation energy or thermal conductivity was compared.", "properties": {"density": {"bar": "met", "least_change_taken_as_resolved": "12%"}, "Young's modulus": {"bar": "missed, with an error in a change of 21% (23% among films), against a bar of 11% and 64% for predicting no change", "least_change_taken_as_resolved": "26%"}, "refractive index": {"bar": "missed, with an error in a change of 4.1% among films, against a bar of 3.5% and 19% for predicting no change", "least_change_taken_as_resolved": "7%"}, "dielectric constant κ": {"bar": "missed, with an error in a change of 37% (45% among films), against a bar of 15% and 90% for predicting no change", "least_change_taken_as_resolved": "57%"}, "mean bond length": {"bar": "missed, with an error in a change of 2.7% among films, against a bar of 2% and 22% for predicting no change", "least_change_taken_as_resolved": "4%"}, "mean coordination number": {"bar": "missed, with an error in a change of 13% (15% among films), against a bar of 10% and 69% for predicting no change", "least_change_taken_as_resolved": "17%"}}}, "atoms_in_the_cell": {"Ge": 4, "O": 55, "Sn": 7, "Zn": 33}, "density_g_per_cm3": 5.778, "youngs_modulus_gpa": 100.688, "mean_coordination": 4.591, "mean_bond_length_angstrom": 1.984, "formation_energy_ev_per_atom": -1.645, "bulk_modulus_gpa": 111.093, "shear_modulus_gpa": 37.321, "failures": [], "structure_from_the_learned_potential": {"cubic_cell_side_angstrom": 10.654, "positions_angstrom": {"Ge": [[2.635, 9.383, 1.077], [3.208, 9.862, 5.643], [3.164, 1.979, 9.77], [6.456, 8.333, 7.797]], "O": [[5.881, 7.233, 3.281], [0.965, 4.323, 8.297], [3.725, 3.633, 9.598], [10.539, 9.942, 7.747], [0.295, 5.206, 5.699], [8.586, 8.762, 2.349], [9.158, 10.212, 10.385], [3.238, 6.399, 9.552], [7.619, 3.473, 2.627], [7.099, 0.831, 1.287], [3.228, 5.962, 4.064], [2.099, 1.527, 8.471], [1.561, 9.934, 5.07], [4.987, 8.112, 8.749], [6.115, 2.087, 7.242], [8.258, 0.339, 5.775], [5.84, 5.676, 10.339], [9.821, 0.64, 3.238], [3.876, 10.394, 1.946], [9.752, 8.623, 4.665], [4.832, 2.977, 1.913], [5.517, 4.816, 4.628], [4.164, 0.66, 5.647], [6.479, 10.247, 3.949], [0.338, 1.904, 6.038], [8.403, 6.089, 0.932], [1.926, 2.089, 3.225], [2.637, 9.678, 10.025], [1.414, 7.176, 6.954], [6.0, 4.632, 7.496], [8.293, 3.653, 6.033], [8.423, 6.001, 4.048], [3.025, 9.498, 7.381], [6.582, 7.534, 6.22], [10.066, 2.131, 0.867], [7.137, 3.17, 10.093], [4.619, 0.973, 9.776], [6.152, 10.039, 7.462], [0.439, 4.474, 0.254], [7.662, 8.063, 9.046], [10.417, 3.734, 3.287], [2.236, 1.869, 0.604], [5.987, 2.261, 4.625], [8.849, 4.955, 8.678], [3.317, 7.816, 1.445], [0.428, 6.681, 2.396], [1.045, 9.641, 1.783], [9.058, 2.097, 8.564], [10.576, 7.11, 9.533], [3.123, 3.689, 6.124], [5.894, 8.846, 0.865], [4.115, 8.685, 4.712], [9.393, 7.462, 7.083], [2.615, 4.618, 1.72], [3.999, 6.339, 6.709]], "Sn": [[6.215, 0.591, 5.799], [7.592, 3.444, 7.956], [8.47, 10.02, 3.99], [5.058, 3.439, 6.086], [1.093, 3.262, 1.781], [10.566, 6.007, 7.752], [4.934, 6.808, 5.003]], "Zn": [[7.788, 4.289, 0.914], [7.657, 6.229, 9.723], [4.095, 4.41, 3.082], [5.303, 3.801, 0.134], [1.54, 10.304, 8.549], [10.227, 3.443, 9.477], [6.33, 1.962, 2.712], [10.325, 5.625, 3.84], [4.686, 5.537, 8.549], [9.639, 0.884, 7.084], [10.573, 8.457, 2.867], [0.311, 8.683, 6.241], [2.16, 4.945, 10.024], [7.437, 4.325, 4.408], [3.46, 1.599, 2.25], [10.343, 6.302, 0.587], [0.891, 0.974, 4.382], [1.709, 2.85, 7.096], [8.252, 1.434, 10.386], [2.986, 7.569, 8.014], [4.449, 10.081, 8.626], [7.722, 9.379, 0.682], [5.433, 0.091, 0.623], [2.297, 5.585, 5.813], [9.139, 2.347, 2.66], [8.413, 7.137, 5.544], [2.363, 6.452, 2.391], [7.619, 6.963, 2.515], [5.211, 9.012, 2.874], [10.427, 0.229, 1.074], [9.57, 8.73, 8.97], [4.773, 7.341, 0.052], [10.104, 3.474, 5.42]]}}, "structure_relaxed_by_dft": {"cubic_cell_side_angstrom": 10.613, "positions_angstrom": {"Ge": [[2.638, 9.359, 1.08], [3.185, 9.825, 5.608], [3.153, 1.977, 9.732], [6.428, 8.297, 7.768]], "O": [[5.843, 7.181, 3.252], [0.967, 4.294, 8.273], [3.71, 3.634, 9.552], [10.494, 9.904, 7.699], [0.277, 5.178, 5.688], [8.562, 8.722, 2.329], [9.133, 10.166, 10.324], [3.221, 6.389, 9.537], [7.584, 3.467, 2.604], [7.104, 0.808, 1.298], [3.197, 5.946, 4.065], [2.092, 1.515, 8.431], [1.546, 9.864, 4.997], [4.958, 8.076, 8.717], [6.075, 2.075, 7.23], [8.221, 0.349, 5.736], [5.83, 5.643, 10.317], [9.782, 0.637, 3.2], [3.876, 10.368, 1.951], [9.689, 8.592, 4.657], [4.825, 2.956, 1.907], [5.49, 4.796, 4.605], [4.132, 0.674, 5.621], [6.427, 10.193, 3.934], [0.338, 1.881, 6.006], [8.382, 6.077, 0.924], [1.93, 2.107, 3.238], [2.645, 9.648, 9.982], [1.4, 7.149, 6.919], [5.99, 4.627, 7.462], [8.257, 3.617, 6.011], [8.386, 5.972, 4.031], [2.999, 9.461, 7.345], [6.548, 7.505, 6.184], [10.034, 2.136, 0.839], [7.104, 3.144, 10.051], [4.621, 0.984, 9.735], [6.131, 10.006, 7.433], [0.433, 4.476, 0.272], [7.621, 8.051, 9.04], [10.379, 3.721, 3.28], [2.232, 1.858, 0.612], [5.972, 2.256, 4.606], [8.821, 4.929, 8.653], [3.334, 7.801, 1.467], [0.439, 6.673, 2.401], [1.047, 9.613, 1.779], [9.023, 2.076, 8.529], [10.558, 7.095, 9.495], [3.099, 3.655, 6.059], [5.868, 8.815, 0.844], [4.106, 8.648, 4.693], [9.329, 7.426, 7.08], [2.629, 4.604, 1.711], [3.981, 6.297, 6.699]], "Sn": [[6.182, 0.591, 5.777], [7.56, 3.424, 7.932], [8.417, 9.988, 3.953], [5.035, 3.431, 6.069], [1.098, 3.257, 1.777], [10.52, 5.974, 7.728], [4.905, 6.778, 4.985]], "Zn": [[7.762, 4.282, 0.896], [7.639, 6.211, 9.679], [4.089, 4.392, 3.086], [5.282, 3.773, 0.143], [1.517, 10.259, 8.526], [10.197, 3.408, 9.461], [6.318, 1.94, 2.706], [10.285, 5.615, 3.83], [4.666, 5.512, 8.526], [9.593, 0.882, 7.047], [10.548, 8.445, 2.882], [0.308, 8.651, 6.206], [2.148, 4.939, 10.008], [7.406, 4.301, 4.387], [3.458, 1.6, 2.273], [10.32, 6.313, 0.598], [0.88, 0.963, 4.35], [1.697, 2.836, 7.057], [8.213, 1.414, 10.328], [2.965, 7.536, 7.99], [4.412, 10.045, 8.597], [7.703, 9.304, 0.653], [5.428, 0.107, 0.623], [2.271, 5.555, 5.797], [9.098, 2.346, 2.629], [8.379, 7.113, 5.52], [2.364, 6.436, 2.386], [7.586, 6.932, 2.501], [5.172, 8.96, 2.842], [10.377, 0.227, 1.063], [9.529, 8.695, 8.916], [4.763, 7.303, 0.062], [10.061, 3.443, 5.376]]}}, "run_times": ["melt and quench on the learned potential PET-MAD-S 1.6 (with VASP's single points, to correct its pressure), 6 runs (99 atoms): 1,834 to 4,140 s each on 16 vCPUs (AMD EPYC, Intel Xeon).", "r²SCAN+rVV10 relaxation in VASP, 6 runs (99 atoms): 832 to 15,902 s each on 16 vCPUs (AMD EPYC, Intel Xeon).", "r²SCAN response to a field in VASP, 4 runs (99 atoms): 1,453 to 4,167 s each on 16 vCPUs (AMD EPYC, Intel Xeon).", "r²SCAN+rVV10 force constants in VASP, 4 runs (99 atoms): 1,761 to 2,611 s each on 16 vCPUs (AMD EPYC, Intel Xeon).", "r²SCAN+rVV10 elastic constants in VASP, 6 runs (99 atoms): 2,322 to 4,967 s each on 16 vCPUs (AMD EPYC, Intel Xeon).", "HSE06 levels in VASP, 4 runs (99 atoms): 275 to 377 s each on 16 vCPUs (AMD EPYC, Intel Xeon).", "r²SCAN optical spectrum in VASP, 4 runs (99 atoms): 1,874 to 2,323 s each on 16 vCPUs (AMD EPYC)."]}